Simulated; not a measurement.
{"step": "CH3C(CH2)N* + O* → CH3C(CH)N* + OH*", "face": "Ni(111)", "about": "Part of a network of reactions for the thermal atomic layer deposition of Ni on itself. The slab was cut from the crystal at rev-vdW-DF2's lattice (a = 3.497 Å), and is 6.1 Å thick, with its lowest 50% of atoms held. It's a magnet in rev-vdW-DF2, with up to 0.7 μB on an atom, and the learned potentials that proposed its structures take no spin. In rev-vdW-DF2's tests of this slab with Cl, CO and an adatom, a finer k-mesh than the energies' moved an energy of adsorption by up to 0.01 eV (0.8%), a wider cell (where the site was the same) by 0.007 eV (0.4%), and more held layers by 0.01 eV (0.6%), where the percentages are of those energies' mean size. r²SCAN+rVV10 makes the clean slab a stronger magnet than rev-vdW-DF2 does (0.81 μB an atom against 0.65), and can stand apart on it: counted from CH₄ and H₂, it puts a C atom 0.48 eV higher, against at most 0.13 on the pure metals without spin.", "method": "Plane-wave PAW DFT in our DFT code. rev-vdW-DF2 made the structures and vibrations, from starts that learned potentials proposed, and r²SCAN+rVV10, optB88-vdW and RPBE are single points on those structures. optB88-vdW is close kin to rev-vdW-DF2, so their agreement shows little, and RPBE has no dispersion, so it binds large fragments too weakly. A star marks what is adsorbed. Each fragment is alone in its cell on a clean face, where a film that grows is crowded and rough. Energies are electronic, with no zero-point energy unless they say so. The slab is Ni64, with its lowest 32 atoms held, in a cell of 0.85 nm² by 22.5 Å, with a dipole correction. Its k-mesh is 2×2 shifted for structures and 3×3 shifted for energies, which are extrapolated from a Gaussian smearing of 0.2 eV. Each energy had a search for lower electronic states. rev-vdW-DF2's also tested for a magnet, and the other methods have spin only where it found one. Wavenumbers are with the slab held still, so by the reduced mass the stretch of a bond to one of its atoms is too low, by up to about half where that atom is much the lighter. Reactants and products are each at their lowest found, and apart, from runs that aren't among those timed here. Atoms count as bonded within 1.22 times the sum of their covalent radii plus 0.1 Å, and hollows of different stacking aren't told apart.", "search": "The learned potential PET-MAD began 18 scans and 40 guesses with the bonds half made, and refined the lowest, which it also tried at 24 other places. Another learned potential climbed from 32 copies of the lowest tops. DFT tried 3 of the lowest paths, and a lower one may exist. Moves between sites and conformers are taken to be faster than the step. One calculator jumped between all these structures, which is the likely cause of any warning on its trajectory's energy.", "known_errors": ["Against 15 barriers of small molecules on Ru, Rh, Ir and NiAl, derived from measurements (three are those of functionals that match molecular beams, one of them RPBE), the mean absolute error was 0.41 eV (46% of the mean size) in rev-vdW-DF2, 0.50 (55%) in r²SCAN+rVV10, 0.35 (39%) in optB88-vdW and 0.16 (18%) in RPBE. On average rev-vdW-DF2 put the 7 from the gas 0.56 eV (77%) too low, the 5 splittings on the surface 0.29 eV (31%) too low and the 3 recombinations 0.28 eV (22%) too high. In rev-vdW-DF2, 29 differences between them of over 0.2 eV (0.87 on average) were 58% off, and 86% had the right sign. So rev-vdW-DF2 missed our pass mark (0.2 eV and 25%, with differences under 50% off and 85% right in sign). RPBE met it. Trends between faces are barely tested. No measured case had a halogen, a precursor or a large ligand, or was on Mo or a silicide.", "A random 162 steps were searched again on PET-MAD alone, about three times as hard and from another seed. In rev-vdW-DF2 its top was over 0.1 eV lower (about 14% of a typical barrier) in 24, and that much higher in 11. Only 10 of the lower ones were converged saddles that lead to the products, and those were at most 0.5 eV lower.", "As a test of the program alone, VASP made r²SCAN+rVV10 single points on the same structures for 1099 steps of smaller fragments without spin. Its barriers differed from our DFT code's by a mean 0.004 eV (0.6% of their mean size), and by at most 0.03."], "outcome": "The top is a saddle that was converged on DFT's forces, with a negative curvature along its mode. DFT relaxations from its two sides gave the structures before and after it. Those could stop at 0.05 eV/Å, so either may be a shelf and no true minimum.", "top_above_the_reactants_eV": {"rev-vdW-DF2": 1.24, "r²SCAN+rVV10": 1.01, "optB88-vdW": 1.35, "RPBE": 1.33, "range": "0.34 eV, 28% of their mean size (0.34 eV without RPBE)"}, "reaction_energy_eV": {"rev-vdW-DF2": 0.19, "r²SCAN+rVV10": -0.04, "optB88-vdW": 0.26, "RPBE": 0.27, "range": "0.31 eV, 163% of their mean size (0.30 eV without RPBE)", "signs": "differ"}, "rates": {"about": "By transition-state theory, at kT/h over the highest in free energy of the top and the two sides, with no tunnelling, diffusion or count of equivalent paths. Where two fragments meet, a constant is per site, and is to be multiplied by both coverages. The adsorbate's atoms vibrate harmonically on a rigid slab, with imaginary modes and those under 50 cm⁻¹ raised to that, which understates the entropy of what is loosely bound.", "°C": [200, 300, 400], "forward": {"rev-vdW-DF2_zero_point_change_to_the_top_eV": -0.16, "rev-vdW-DF2_prefactor_over_the_top_at_300_°C_per_s": "1.0e+13", "log10_rate_constant_per_s": {"rev-vdW-DF2": [1.5, 3.5, 5.0], "r²SCAN+rVV10": [3.9, 5.5, 6.7], "optB88-vdW": [0.3, 2.6, 4.2], "RPBE": [0.6, 2.8, 4.4], "range": [3.6, 2.9, 2.5], "range_without_RPBE": [3.6, 2.9, 2.5]}}, "backward": {"rev-vdW-DF2_zero_point_change_to_the_top_eV": -0.12, "rev-vdW-DF2_prefactor_over_the_top_at_300_°C_per_s": "5.1e+12", "log10_rate_constant_per_s": {"rev-vdW-DF2": [2.8, 4.6, 5.8], "r²SCAN+rVV10": [2.8, 4.5, 5.8], "optB88-vdW": [2.4, 4.2, 5.5], "RPBE": [2.8, 4.5, 5.8], "range": [0.4, 0.4, 0.3], "range_without_RPBE": [0.4, 0.4, 0.3]}}}, "in_rev-vdW-DF2": {"apart": {"CH3C(CH2)N*": "C to 1 Ni (×2); N to 3 Ni", "O*": "O to 3 Ni", "CH3C(CH)N*": "C to 3 Ni; C to 1 Ni; N to 3 Ni", "OH*": "O to 3 Ni"}, "along_the_path": {"before": {"eV_against_the_top_on_the_structures_mesh": -1.01, "parting_C1–H3_Å": 1.09, "forming_H3–O10_Å": 2.29, "bonded": "C to 1 Ni (×2); N to 3 Ni; O to 3 Ni"}, "top": {"eV_against_the_top_on_the_structures_mesh": 0.0, "parting_C1–H3_Å": 1.44, "forming_H3–O10_Å": 1.27, "bonded": "C to 3 Ni; H to 1 Ni; C to 1 Ni; N to 3 Ni; O to 3 Ni"}, "after": {"eV_against_the_top_on_the_structures_mesh": -0.71, "parting_C1–H3_Å": 2.59, "forming_H3–O10_Å": 0.98, "bonded": "C to 3 Ni; C to 1 Ni; N to 3 Ni; O to 2 Ni"}}, "at_the_top": {"bonds_to_the_slab_Å": {"C1–Ni(s)": [2.06, 2.12, 2.27], "H3–Ni(s)": [1.77], "C4–Ni(s)": [2.04], "N9–Ni(s)": [1.84, 1.86, 1.99], "O10–Ni(s)": [1.88, 1.88, 2.1]}, "own_bonds_Å": {"C1–C4": 1.45, "C4–C5": 1.5, "C4–N9": 1.37}, "bader_charge_e": -1.48, "bader_charges_e": {"C1": -0.44, "C4": 0.39, "C5": 0.03, "N9": -1.04, "O10": -0.94}, "work_function_eV": {"clean": 5.33, "with_it": 4.64}, "d_band_centre_of_the_bonded_atoms_when_clean_eV": -1.46, "moment_of_the_cell_μB": {"clean": 41.45, "with_it": 40.74}, "largest_move_of_a_slab_atom_Å": 0.14, "wavenumbers_cm-1": "1558i 115 122 156 215 261 309 325 375 387 465 515 527 605 703 867 958 996 1031 1168 1212 1292 1347 1382 1418 1423 2865 2937 3002 3034", "structure_Å": "C1 0.00 0.00 1.61; H2 -0.03 -0.96 2.18; H3 1.43 0.09 1.72; C4 -1.05 0.92 2.00; C5 -1.97 0.68 3.16; H6 -2.94 1.17 2.99; H7 -1.53 1.10 4.08; H8 -2.12 -0.40 3.32; N9 -1.20 2.05 1.24; O10 2.59 -0.27 1.35; Ni(s) -0.06 -1.63 0.04; Ni(s) -1.33 0.47 0.04; Ni(s) 1.18 0.57 0.03; Ni(s) -2.54 2.72 0.13; Ni(s) 0.00 2.75 0.03; Ni(s) 2.47 -1.65 0.08; Ni(s) 3.71 0.58 0.10"}}, "run_times": ["a search for a fragment's poses with the learned potential PET-MAD (73 atoms): 662 s on 16 vCPUs (Intel Xeon).", "a search for a step's saddles with the learned potential PET-MAD (74 atoms): 1,008 s on 16 vCPUs (AMD EPYC).", "rev-vdW-DF2 search for a saddle and its ends in our DFT code, with the learned potential PET-MAD choosing the steps (74 atoms): 1,264 s on 16 vCPUs (AMD EPYC).", "rev-vdW-DF2 relaxation of a slab in our DFT code (64 atoms): 78 s on 16 vCPUs (AMD EPYC).", "rev-vdW-DF2 single point on a slab in our DFT code, with a search for lower electronic states, 3 runs (64 to 74 atoms): 145 to 249 s each on 16 vCPUs (AMD EPYC, Intel Xeon).", "r²SCAN+rVV10 single point on a slab in our DFT code, with a search for lower electronic states, 2 runs (64 to 74 atoms): 446 to 550 s each on 16 vCPUs (AMD EPYC, Intel Xeon).", "optB88-vdW single point on a slab in our DFT code, with a search for lower electronic states, 2 runs (64 to 74 atoms): 158 to 456 s each on 16 vCPUs (AMD EPYC, Intel Xeon).", "RPBE single point on a slab in our DFT code, with a search for lower electronic states, 2 runs (64 to 74 atoms): 256 to 316 s each on 16 vCPUs (AMD EPYC, Intel Xeon).", "searches for saddles and their ends with a learned potential, and not DFT (74 atoms): 16 s on one shared H100.", "rev-vdW-DF2 force constants of an adsorbate by finite differences in our DFT code, 2 runs (74 atoms): 591 to 1,309 s each on 16 vCPUs (AMD EPYC, Intel Xeon)."]}